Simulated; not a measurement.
{"formula": "Sc6SnP2S3", "space_group": "C2/m", "property": "Bader charges", "method": {"name": "r²SCAN, with Bader's analysis of the density", "program": "our DFT code", "known_error": "In our tests on over 100 crystals, our DFT code's and VASP's mean charges of an element differed by 0.01 e in the median, and by about 0.3 e at most, in perchlorates, where our DFT code's match a calculation with all the electrons."}, "notes": ["Sites are numbered by element in the order of the structure's list, and are given only where an element's atoms differ by 0.05 e or more.", "A Bader charge is not an oxidation state: in a salt it's usually smaller, and in an alloy it also counts how the atoms share the space.", "Our own script averages the atoms' charges, and gives any maximum of the density on a bond between two like atoms of a non-metal or metalloid to those atoms.", "Electrons between the atoms, as in an electride, count as an atom's unless the density has a maximum there.", "The values leave out spin–orbit coupling."], "values": {"mean_charges_e": {"Sc": 1.65, "Sn": -1.54, "P": -1.88, "S": -1.52}, "charges_of_unlike_sites_e": {"Sc1": 1.69, "Sc2": 1.66, "Sc3": 1.59}, "mean_basin_volumes_Å3": {"Sc": 11.0, "Sn": 32.7, "P": 27.6, "S": 26.2}}, "structure": {"cell": {"a": 16.593, "b": 3.753, "c": 7.676, "beta": 103.38}, "sites": [["Sc", "4i", 0.1716, 0, 0.5777], ["Sc", "4i", 0.1738, 0, 0.0974], ["Sc", "4i", 0.4976, 0, 0.729], ["Sn", "2a", 0, 0, 0], ["P", "4i", 0.3327, 0, 0.6646], ["S", "2c", 0, 0, 0.5], ["S", "4i", 0.3338, 0, 0.1688]], "relaxed_in": "r²SCAN", "starting_structure": "a calculated one from the Alexandria database"}, "ground_state": {"method": "r²SCAN", "program": "our DFT code", "energy_above_hull_meV_per_atom": 69, "magnetic_order": "none"}, "run_times": {"this_property": ["Our DFT code, r²SCAN single point with Bader charges (12 atoms, 450 k-points): 19 s on 16 vCPUs (AMD EPYC)."]}}